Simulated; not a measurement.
{"formula": "C8H18N2NiO6", "space_group": "P2_1", "property": "Bader charges", "method": {"name": "r²SCAN+rVV10, with Bader's analysis of the density", "program": "our DFT code", "known_error": "In our tests on over 100 crystals, our DFT code's and VASP's mean charges of an element differed by 0.01 e in the median, and by about 0.3 e at most, in perchlorates, where our DFT code's match a calculation with all the electrons."}, "notes": ["Sites are numbered by element in the order of the structure's list, and are given only where an element's atoms differ by 0.05 e or more.", "A Bader charge is not an oxidation state: in a salt it's usually smaller, and in an alloy it also counts how the atoms share the space.", "Our own script averages the atoms' charges, and gives any maximum of the density on a bond between two like atoms of a non-metal or metalloid to those atoms.", "The remaining notes are on the crystal's structure and ground state.", "Without a U, the gap in r²SCAN+rVV10 of a compound with moments on an open d shell can be several times too narrow.", "r²SCAN+rVV10 can choose the wrong magnetic order, or give one to a crystal that really has none."], "caution": "The crystal's structure or ground state is in some doubt; see the notes after the results.", "values": {"mean_charges_e": {"N": -1.1, "H": 0.22, "Ni": 1.3, "C": 0.58, "O": -1.27}, "charges_of_unlike_sites_e": {"H1": 0.05, "H2": 0.43, "H3": 0.02, "H4": 0.04, "H5": 0.02, "H6": 0.07, "H7": 0.03, "H8": 0.63, "H9": 0.08, "H10": 0.05, "H11": 0.64, "H12": 0.03, "H13": 0.02, "H14": 0.44, "H15": 0.04, "H16": 0.64, "H17": 0.04, "H18": 0.62, "C1": 1.7, "C2": 0.32, "C3": 0.33, "C4": 0.31, "C5": -0.05, "C6": -0.03, "C7": 1.7, "C8": 0.33}, "mean_basin_volumes_Å3": {"N": 10.3, "H": 4.8, "Ni": 9.2, "C": 7.1, "O": 16.2}}, "structure": {"cell": {"a": 7.469, "b": 9.045, "c": 8.173, "beta": 100.73}, "sites": [["N", "2a", 0.0363, 0.0029, 0.1447], ["N", "2a", 0.3292, 0.904, 0.3951], ["H", "2a", 0.0518, 0.6193, 0.6572], ["H", "2a", 0.0097, 0.082, 0.0546], ["H", "2a", 0.069, 0.8696, 0.4466], ["H", "2a", 0.1139, 0.36, 0.1334], ["H", "2a", 0.166, 0.1659, 0.3043], ["H", "2a", 0.1864, 0.0158, 0.562], ["H", "2a", 0.2218, 0.4434, 0.8036], ["H", "2a", 0.1968, 0.9721, 0.8359], ["H", "2a", 0.27, 0.4997, 0.1055], ["H", "2a", 0.2289, 0.4989, 0.4506], ["H", "2a", 0.2838, 0.8134, 0.8167], ["H", "2a", 0.3249, 0.3125, 0.0742], ["H", "2a", 0.3068, 0.3409, 0.5736], ["H", "2a", 0.359, 0.8098, 0.4637], ["H", "2a", 0.3651, 0.3653, 0.3745], ["H", "2a", 0.4051, 0.2106, 0.822], ["H", "2a", 0.4569, 0.0871, 0.5308], ["H", "2a", 0.466, 0.6551, 0.0239], ["Ni", "2a", 0.2699, 0.8711, 0.1366], ["C", "2a", 0.0662, 0.2467, 0.8222], ["C", "2a", 0.0729, 0.0737, 0.31], ["C", "2a", 0.1231, 0.4033, 0.8767], ["C", "2a", 0.1601, 0.9631, 0.4396], ["C", "2a", 0.2147, 0.3933, 0.0595], ["C", "2a", 0.3424, 0.4224, 0.4861], ["C", "2a", 0.4803, 0.5928, 0.7134], ["C", "2a", 0.4848, 0.0065, 0.4383], ["O", "2a", 0.092, 0.7054, 0.1655], ["O", "2a", 0.1842, 0.1633, 0.7789], ["O", "2a", 0.2075, 0.8709, 0.8802], ["O", "2a", 0.3774, 0.7029, 0.6857], ["O", "2a", 0.4495, 0.0459, 0.1424], ["O", "2a", 0.4637, 0.708, 0.1281]], "relaxed_in": "r²SCAN+rVV10", "starting_structure": "a measured one from the Crystallography Open Database"}, "ground_state": {"method": "r²SCAN+rVV10", "program": "our DFT code", "energy_above_hull_meV_per_atom": 86, "magnetic_order": "ferromagnetic", "kind_of_order_is_decided_in_this_method": false}, "notes_on_the_results": {"notes": ["The remaining notes are on the crystal's structure and ground state.", "The magnetic order is undecided, since the lowest states are too close to rank with confidence.", "The gap depends on the order: in r²SCAN+rVV10 and on the same k-points, another state, with opposed spins and no net moment, has a gap that is 0.08 eV wider."]}, "run_times": {"this_property": ["Our DFT code, r²SCAN+rVV10 single point with Bader charges (70 atoms, 72 k-points, spin-polarised): 3.1 min on 16 vCPUs (Intel Xeon)."]}}